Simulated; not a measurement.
{"material": "amorphous SiO₂/largely crystalline HfO₂ with an oxide layer of 75% Gd and 25% Sr", "family": "dipole layers between amorphous silica and largely crystalline hafnia", "design": {"dopant": "Sr", "codopant": "Gd", "share": 75}, "added_cations_1e14_per_cm2": {"Gd": 5.44, "Sr": 1.81}, "method": "Learned potentials made this structure. NEP89 quenched the two films, and PET-MAD relaxed them, and then, with every mass set to 25 u, melted the middle of the stack at 5000 K, held it at 3200 K for 4.5 ps, cooled it to 1400 K in 9 ps and then to 100 K, and relaxed it. r²SCAN in VASP at 420 eV (PAW, Γ point, dipole correction) then relaxed it for up to 12 steps, towards 0.12 eV/Å. Atoms tagged 0 stayed where the potentials put them, and those tagged 2 moved as one body. A threshold shift is the vacuum step of a blank, which is the same stack with a layer of HfO₂, less this stack's. The learned potential is poor for open 4f shells, so it melted Y in place of Gd, and only the DFT relaxation tells the two apart. There Gd is trivalent, with its 4f electrons held in the core, so their levels are left out of the gap. Our DFT code has no PAW file of Eu, Gd or Yb with 4f in the core, so VASP calculated these cells. The undoped ones are our DFT code's.", "check_against_measurements": "This method missed its check: for six elements, differences between mean shifts were 0.32 V off, where 0.25 was allowed and predicting no change gives 0.44. That supports a large change's direction, and not its size. The other quantities are unchecked. Measured with Gd alone, in other stacks: about −0.35 V from a cap of unknown dose, though +0.11 V without the gate's silicon overlayer (Caraveo-Frescas et al., Applied Physics Letters, 2012). Measured with Sr alone, in other stacks: the most negative of five caps of unknown dose (Kirsch et al., Applied Physics Letters, 2008), whose shifts were 0.25 to 0.6 V in size (Sivasubramani et al., VLSI Symposium 2007).", "limits": "There is no silicon channel, gate metal or fixed charge, and the layer was put at the interface by hand. The potentials have no explicit long-range electrostatics. PET-MAD's energies favour large dipoles more than r²SCAN's do, so it probably exaggerates differences between layers. The slab's free faces can set its gap. The melt's height is fixed by an assumed volume for each oxide, which the added thickness mostly repeats.", "note": "This is one small glass. Its step scatters from glass to glass by 0.6 to 1.2 V, depending on the layer, so only the mean of many is a prediction. A state's shares are of its weight inside VASP's PAW spheres, and another division would give other shares.", "zero_of_the_shifts": "The blank only adds HfO₂ to HfO₂, which should shift nothing, yet its vacuum step lies 0.26 ± 0.05 V from that of the stack with no layer, for an unknown cause. So the zero of these shifts is unsure by about that much, and those from the blank were mostly more negative than the measured ones.", "threshold_shift_of_all_cells_V": {"mean": -0.618, "standard_error": 0.074, "cells": 128, "mean_from_the_stack_with_no_layer": -0.353}, "r2SCAN": {"vacuum_step_hafnia_less_silica_eV": -0.869, "slab_gap_eV": 4.454, "highest_filled_state_shares": {"O": 0.91, "Si": 0.0, "Hf": 0.01, "Sr": 0.01, "Gd": 0.06}, "lowest_empty_state_shares": {"O": 0.12, "Si": 0.0, "Hf": 0.86, "Sr": 0.0, "Gd": 0.01}, "threshold_shift_V": -0.546, "largest_force_left_eV_per_angstrom": 0.389, "dopants": {"Gd": {"effective_coordination_number": 5.41, "oxygen_bond_angstrom": 2.301, "share_of_its_oxygens_on_Si": 0.32, "share_of_its_oxygens_on_Hf": 0.71}, "Sr": {"effective_coordination_number": 5.5, "oxygen_bond_angstrom": 2.551, "share_of_its_oxygens_on_Si": 0.6, "share_of_its_oxygens_on_Hf": 0.3}}, "Si_O_Si_bridges": 42, "oxygens_on_one_Si": 12, "O_O_bonds": 0}, "structure_from_the_learned_potentials": {"cell_angstrom": [10.5, 10.5, 29.0], "elements": "O O O O O Si Si O Si Si Si O Si Si O O O Si O Si Si O O Si Si Si O O O O O Si O O O O O O O O Si O O O Si O O O O O O O O Si O O O Si Si O Si Si Si O Si O Si O O O O O Hf O O O Hf O Hf O O O O O O O Hf O O O Hf Hf O O O O Hf O O O O O O Hf Hf O Hf O Hf O O Hf O O Hf Hf O O Hf O Hf O Hf O Hf O Hf O O Hf O Hf O O Hf O O O O O O O Hf Hf Sr Gd O O O Gd O O O Gd O Gd O Sr O Gd O O Gd", "tags": "1010110000001111001011010011000100110011101000010101110010110100101101102112222212121122122122212121111111122221112221122112111222121212212112111111111111111111111", "positions_angstrom": [[9.321, 7.719, 10.192], [6.463, 9.793, 5.266], [8.057, 6.157, 12.059], [7.145, 3.904, 5.646], [7.615, 3.568, 11.569], [9.338, 0.878, 9.024], [5.062, 9.721, 6.104], [4.737, 3.018, 6.19], [2.286, 0.317, 6.183], [1.471, 7.931, 7.452], [6.609, 5.971, 8.539], [3.157, 4.156, 7.92], [1.448, 5.18, 11.798], [9.25, 6.314, 10.97], [1.175, 8.192, 9.051], [3.547, 3.394, 13.286], [5.326, 6.929, 8.164], [5.747, 4.28, 6.381], [2.124, 5.896, 13.074], [3.699, 2.698, 7.379], [0.14, 8.723, 10.202], [4.954, 2.8, 11.155], [3.79, 0.089, 5.547], [5.011, 3.319, 12.719], [8.681, 3.822, 6.214], [6.807, 9.943, 8.533], [10.074, 10.222, 9.863], [8.398, 6.401, 16.249], [4.597, 8.189, 5.994], [6.177, 4.528, 7.932], [0.676, 4.201, 8.558], [4.056, 1.942, 10.135], [8.748, 3.639, 7.834], [8.982, 10.395, 5.326], [0.136, 6.197, 11.784], [6.591, 5.732, 10.125], [1.889, 9.407, 6.895], [8.011, 6.479, 7.818], [9.694, 2.311, 9.827], [7.726, 0.746, 8.97], [2.165, 4.048, 9.234], [4.516, 2.015, 8.598], [5.91, 2.303, 13.684], [9.978, 0.842, 7.543], [9.97, 1.032, 5.927], [5.452, 10.163, 7.643], [8.366, 7.775, 5.503], [2.528, 2.609, 9.997], [2.732, 6.909, 7.2], [0.774, 8.796, 11.672], [0.962, 0.732, 5.319], [4.444, 8.51, 11.873], [4.068, 0.399, 10.701], [9.541, 7.577, 16.276], [9.45, 2.54, 5.567], [2.49, 1.681, 7.057], [5.662, 4.876, 12.581], [7.912, 9.303, 5.844], [5.227, 9.73, 11.263], [6.246, 9.418, 9.978], [9.066, 6.73, 6.558], [6.958, 5.014, 11.557], [4.341, 6.862, 6.855], [4.889, 5.607, 5.95], [5.512, 0.693, 13.868], [9.337, 5.275, 5.876], [9.712, 3.79, 9.078], [6.063, 10.49, 12.484], [0.046, 7.358, 6.888], [2.262, 5.204, 10.377], [9.26, 4.996, 10.026], [7.828, 9.237, 7.478], [9.682, 9.583, 22.194], [9.287, 4.176, 17.946], [9.507, 2.6, 20.103], [0.294, 0.833, 21.915], [7.013, 7.833, 23.285], [5.862, 2.583, 23.725], [4.422, 2.581, 22.205], [3.054, 9.575, 23.667], [9.462, 8.763, 15.144], [0.61, 6.084, 23.731], [6.997, 4.264, 16.16], [5.862, 6.086, 23.725], [0.644, 3.905, 16.343], [4.235, 2.575, 19.993], [7.014, 4.334, 23.291], [3.052, 6.078, 23.679], [9.473, 6.078, 20.084], [0.295, 4.331, 21.918], [9.679, 2.583, 22.197], [8.352, 7.635, 19.501], [3.016, 0.832, 21.72], [5.542, 4.331, 21.909], [3.053, 2.574, 23.684], [4.294, 6.21, 20.153], [9.68, 6.083, 22.193], [7.062, 2.766, 19.14], [0.61, 2.58, 23.734], [4.007, 1.55, 17.359], [1.54, 8.64, 19.471], [9.507, 0.909, 18.155], [2.211, 8.908, 14.294], [0.298, 9.816, 18.518], [1.786, 5.591, 16.925], [8.906, 2.058, 15.772], [5.83, 9.339, 16.991], [5.543, 7.829, 21.899], [4.425, 6.079, 22.204], [3.02, 7.819, 21.719], [8.301, 2.587, 23.663], [3.333, 7.957, 19.47], [9.621, 8.101, 17.848], [7.143, 5.877, 19.035], [1.762, 7.828, 23.304], [1.76, 4.328, 23.31], [8.27, 4.333, 21.706], [5.061, 4.536, 17.825], [9.035, 4.07, 15.866], [8.27, 0.837, 21.705], [7.01, 0.834, 23.288], [2.007, 4.24, 18.597], [8.085, 1.012, 19.504], [8.301, 9.584, 23.655], [8.293, 4.333, 19.615], [6.624, 0.385, 18.187], [3.609, 0.813, 19.193], [3.017, 4.321, 21.726], [0.611, 9.581, 23.732], [4.427, 9.58, 22.196], [5.577, 7.483, 16.01], [1.762, 0.829, 23.306], [0.781, 10.03, 16.621], [0.298, 7.834, 21.91], [3.8, 4.469, 19.345], [5.862, 9.583, 23.718], [8.302, 6.087, 23.657], [9.153, 9.557, 19.97], [8.272, 7.831, 21.703], [6.88, 8.117, 18.174], [3.032, 6.676, 17.991], [5.54, 0.833, 21.903], [10.04, 0.532, 15.167], [6.443, 6.026, 17.094], [4.244, 6.958, 13.751], [0.429, 2.717, 18.288], [6.054, 0.112, 15.334], [1.338, 1.464, 14.945], [9.742, 4.138, 14.045], [0.686, 7.687, 13.654], [3.947, 9.404, 17.635], [1.661, 0.899, 18.932], [4.346, 9.633, 20.099], [1.726, 3.673, 14.353], [3.918, 0.563, 13.981], [9.39, 2.757, 12.408], [0.439, 6.791, 15.899], [2.094, 0.178, 12.441], [0.929, 3.673, 12.084], [2.804, 10.486, 15.804], [9.896, 0.79, 13.238], [2.936, 5.169, 15.515], [5.98, 2.501, 17.182]]}, "structure_after_r2SCAN": {"cell_angstrom": [10.5, 10.5, 29.0], "elements": "O O O O O Si Si O Si Si Si O Si Si O O O Si O Si Si O O Si Si Si O O O O O Si O O O O O O O O Si O O O Si O O O O O O O O Si O O O Si Si O Si Si Si O Si O Si O O O O O Hf O O O Hf O Hf O O O O O O O Hf O O O Hf Hf O O O O Hf O O O O O O Hf Hf O Hf O Hf O O Hf O O Hf Hf O O Hf O Hf O Hf O Hf O Hf O O Hf O Hf O O Hf O O O O O O O Hf Hf Sr Gd O O O Gd O O O Gd O Gd O Sr O Gd O O Gd", "tags": "1010110000001111001011010011000100110011101000010101110010110100101101102112222212121122122122212121111111122221112221122112111222121212212112111111111111111111111", "positions_angstrom": [[9.316, 7.822, 10.123], [6.463, 9.793, 5.266], [8.139, 6.292, 12.01], [7.145, 3.904, 5.646], [7.759, 3.686, 11.64], [9.315, 0.935, 9.016], [5.062, 9.721, 6.104], [4.737, 3.018, 6.19], [2.286, 0.317, 6.183], [1.471, 7.931, 7.452], [6.609, 5.971, 8.539], [3.157, 4.156, 7.92], [1.499, 5.285, 11.7], [9.309, 6.412, 10.892], [1.188, 8.235, 9.037], [3.7, 3.435, 13.221], [5.326, 6.929, 8.164], [5.747, 4.28, 6.381], [2.224, 5.989, 12.954], [3.699, 2.698, 7.379], [0.141, 8.804, 10.152], [5.091, 2.976, 11.074], [3.79, 0.089, 5.547], [5.162, 3.448, 12.651], [8.681, 3.822, 6.214], [6.807, 9.943, 8.533], [10.065, 10.292, 9.85], [8.647, 6.64, 16.106], [4.597, 8.189, 5.994], [6.177, 4.528, 7.932], [0.676, 4.201, 8.558], [4.142, 2.073, 10.145], [8.748, 3.639, 7.834], [8.982, 10.395, 5.326], [0.239, 6.336, 11.623], [6.628, 5.753, 10.123], [1.889, 9.407, 6.895], [8.011, 6.479, 7.818], [9.669, 2.35, 9.816], [7.701, 0.781, 8.924], [2.17, 4.074, 9.222], [4.516, 2.015, 8.598], [6.083, 2.44, 13.591], [9.978, 0.842, 7.543], [9.97, 1.032, 5.927], [5.452, 10.163, 7.643], [8.366, 7.775, 5.503], [2.596, 2.681, 10.04], [2.732, 6.909, 7.2], [0.816, 8.896, 11.602], [0.962, 0.732, 5.319], [4.427, 8.719, 11.858], [4.233, 0.549, 10.718], [9.726, 7.882, 16.171], [9.45, 2.54, 5.567], [2.49, 1.681, 7.057], [5.77, 5.007, 12.576], [7.912, 9.303, 5.844], [5.332, 9.849, 11.251], [6.301, 9.419, 9.983], [9.066, 6.73, 6.558], [7.074, 5.116, 11.563], [4.341, 6.862, 6.855], [4.889, 5.607, 5.95], [5.678, 0.843, 13.8], [9.337, 5.275, 5.876], [9.703, 3.822, 9.088], [6.223, 10.583, 12.444], [0.046, 7.358, 6.888], [2.322, 5.287, 10.288], [9.267, 5.093, 9.956], [7.828, 9.237, 7.478], [10.082, 9.911, 21.92], [9.505, 4.255, 17.654], [9.917, 2.816, 19.797], [0.695, 1.161, 21.64], [7.414, 8.16, 23.01], [6.262, 2.911, 23.45], [4.823, 2.909, 21.93], [3.454, 9.902, 23.392], [9.553, 9.072, 15.078], [1.01, 6.411, 23.456], [7.19, 4.556, 15.9], [6.263, 6.414, 23.45], [0.803, 4.437, 16.112], [4.534, 2.956, 19.774], [7.415, 4.661, 23.016], [3.453, 6.405, 23.404], [9.808, 6.354, 19.816], [0.696, 4.659, 21.643], [10.08, 2.911, 21.922], [8.583, 7.847, 19.319], [3.417, 1.159, 21.445], [5.943, 4.659, 21.634], [3.454, 2.901, 23.409], [4.765, 6.535, 19.911], [10.081, 6.411, 21.918], [7.417, 2.968, 18.955], [1.011, 2.908, 23.46], [4.368, 1.649, 17.295], [1.908, 8.689, 19.097], [9.814, 1.067, 17.664], [2.463, 8.951, 14.195], [0.638, 9.96, 18.364], [2.025, 5.912, 16.773], [9.095, 2.468, 15.236], [6.147, 9.521, 16.841], [5.944, 8.157, 21.624], [4.826, 6.407, 21.929], [3.42, 8.147, 21.444], [8.702, 2.914, 23.388], [3.767, 8.22, 19.177], [9.752, 8.39, 17.73], [7.523, 6.06, 18.787], [2.163, 8.156, 23.029], [2.161, 4.656, 23.036], [8.67, 4.661, 21.431], [5.383, 4.727, 17.64], [9.203, 4.515, 15.65], [8.67, 1.165, 21.43], [7.411, 1.161, 23.013], [2.3, 4.437, 18.299], [8.513, 1.256, 19.209], [8.702, 9.911, 23.38], [8.67, 4.534, 19.368], [7.053, 0.556, 17.974], [3.867, 1.174, 19.163], [3.418, 4.648, 21.452], [1.012, 9.908, 23.457], [4.827, 9.907, 21.922], [5.903, 7.72, 15.807], [2.163, 1.157, 23.031], [1.036, 9.995, 16.47], [0.698, 8.161, 21.635], [4.061, 4.855, 19.089], [6.263, 9.911, 23.443], [8.702, 6.415, 23.382], [9.547, 9.886, 19.761], [8.672, 8.159, 21.428], [7.008, 8.278, 18.107], [3.478, 6.694, 17.896], [5.941, 1.161, 21.628], [10.26, 0.749, 15.315], [6.659, 6.239, 16.922], [4.361, 7.159, 13.706], [0.81, 2.87, 17.769], [6.313, 0.345, 15.231], [1.466, 1.851, 15.633], [9.956, 4.689, 13.864], [0.824, 7.812, 13.575], [4.256, 9.394, 17.392], [1.956, 1.032, 18.73], [4.689, 9.965, 19.835], [1.911, 3.873, 14.261], [4.083, 0.714, 13.945], [9.481, 2.885, 12.711], [0.667, 7.16, 15.862], [2.341, 0.102, 12.309], [0.983, 3.783, 12.016], [3.033, 10.621, 15.807], [10.579, 0.982, 13.407], [3.122, 5.498, 15.314], [6.331, 2.675, 16.98]]}, "run_times": ["melt and quench of 2 cells with the learned potential PET-MAD, 64 runs (163 atoms): 2,127 to 6,183 s each on 4 vCPUs (AMD EPYC, Intel Xeon).", "r²SCAN relaxation in VASP, 128 runs (163 atoms): 764 to 6,133 s each on 16 vCPUs (AMD EPYC, Intel Xeon).", "HSE06 single point in VASP, 4 runs (163 atoms): 1,410 to 1,821 s each on 16 vCPUs (AMD EPYC, Intel Xeon)."]}